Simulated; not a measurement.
{"material": "amorphous SiO₂/largely crystalline HfO₂ with an oxide layer of 50% Lu and 50% Yb", "family": "dipole layers between amorphous silica and largely crystalline hafnia", "design": {"dopant": "Lu", "codopant": "Yb", "share": 50}, "added_cations_1e14_per_cm2": {"Lu": 3.63, "Yb": 3.63}, "method": "Learned potentials made this structure. NEP89 quenched the two films, and PET-MAD relaxed them, and then, with every mass set to 25 u, melted the middle of the stack at 5000 K, held it at 3200 K for 4.5 ps, cooled it to 1400 K in 9 ps and then to 100 K, and relaxed it. r²SCAN in VASP at 420 eV (PAW, Γ point, dipole correction) then relaxed it for up to 12 steps, towards 0.12 eV/Å. Atoms tagged 0 stayed where the potentials put them, and those tagged 2 moved as one body. A threshold shift is the vacuum step of a blank, which is the same stack with a layer of HfO₂, less this stack's. The learned potential is poor for open 4f shells, so it melted Lu in place of Yb, and only the DFT relaxation tells the two apart. There Yb is trivalent, with its 4f electrons held in the core, so their levels are left out of the gap. Our DFT code has no PAW file of Eu, Gd or Yb with 4f in the core, so VASP calculated these cells. The undoped ones are our DFT code's.", "check_against_measurements": "This method missed its check: for six elements, differences between mean shifts were 0.32 V off, where 0.25 was allowed and predicting no change gives 0.44. That supports a large change's direction, and not its size. The other quantities are unchecked. No measured shift was compared for Lu. No measured shift was compared for Yb.", "limits": "There is no silicon channel, gate metal or fixed charge, and the layer was put at the interface by hand. The potentials have no explicit long-range electrostatics. PET-MAD's energies favour large dipoles more than r²SCAN's do, so it probably exaggerates differences between layers. The slab's free faces can set its gap. The melt's height is fixed by an assumed volume for each oxide, which the added thickness mostly repeats.", "note": "This is one small glass. Its step scatters from glass to glass by 0.6 to 1.2 V, depending on the layer, so only the mean of many is a prediction. A state's shares are of its weight inside VASP's PAW spheres, and another division would give other shares.", "zero_of_the_shifts": "The blank only adds HfO₂ to HfO₂, which should shift nothing, yet its vacuum step lies 0.26 ± 0.05 V from that of the stack with no layer, for an unknown cause. So the zero of these shifts is unsure by about that much, and those from the blank were mostly more negative than the measured ones.", "threshold_shift_of_all_cells_V": {"mean": -0.288, "standard_error": 0.083, "cells": 128, "mean_from_the_stack_with_no_layer": -0.023}, "r2SCAN": {"vacuum_step_hafnia_less_silica_eV": -2.115, "slab_gap_eV": 3.935, "highest_filled_state_shares": {"Si": 0.0, "O": 0.95, "Hf": 0.0, "Yb": 0.0, "Lu": 0.04}, "lowest_empty_state_shares": {"Si": 0.0, "O": 0.14, "Hf": 0.86, "Yb": 0.0, "Lu": 0.0}, "threshold_shift_V": 0.249, "largest_force_left_eV_per_angstrom": 0.302, "dopants": {"Lu": {"effective_coordination_number": 5.28, "oxygen_bond_angstrom": 2.182, "share_of_its_oxygens_on_Si": 0.71, "share_of_its_oxygens_on_Hf": 0.43}, "Yb": {"effective_coordination_number": 5.47, "oxygen_bond_angstrom": 2.229, "share_of_its_oxygens_on_Si": 0.5, "share_of_its_oxygens_on_Hf": 0.61}}, "Si_O_Si_bridges": 37, "oxygens_on_one_Si": 23, "O_O_bonds": 0}, "structure_from_the_learned_potentials": {"cell_angstrom": [10.5, 10.5, 29.0], "elements": "Si O O O O Si O Si O O O O O O O O Si O O O O Si Si O Si Si Si Si O O O O O O O O O Si O O O Si Si O O O Si O Si Si Si Si O O Si O O O O O O O Si Si O O Si Si O Si O O O O O O O Hf O O O O O O Hf Hf Hf Hf Hf Hf Hf O O Hf Hf Hf Hf Hf Hf Hf Hf Hf Hf O O O O O Hf O O O Hf O O Hf O O O O O O O O O O O O O Hf O O Hf O O O O O Hf O O O O O Yb O O O Lu O Lu Lu O O Yb O Yb O O O Yb Lu O O", "tags": "00000110011001011111111110001000100000011011111001110100100101001111111022111212111212111222212111111221221221112122111222122212221122221112211211111111111111111111", "positions_angstrom": [[9.438, 1.567, 7.367], [3.667, 6.087, 7.526], [10.252, 8.343, 5.746], [7.912, 2.169, 7.519], [0.241, 3.894, 8.648], [10.443, 9.291, 11.875], [5.445, 7.598, 12.116], [0.986, 3.529, 7.274], [6.335, 0.138, 7.281], [5.558, 0.669, 16.637], [5.744, 9.616, 10.388], [3.45, 8.221, 9.049], [4.907, 9.695, 5.389], [1.718, 2.164, 10.254], [9.073, 8.654, 8.245], [0.234, 6.484, 13.535], [10.155, 5.106, 12.846], [3.441, 5.83, 13.316], [0.083, 4.99, 11.247], [4.19, 1.245, 10.911], [5.969, 1.681, 9.201], [6.059, 8.007, 10.657], [5.446, 7.856, 13.758], [1.349, 9.061, 12.685], [9.807, 4.742, 9.756], [6.342, 1.71, 7.636], [2.511, 9.424, 8.459], [1.383, 8.343, 5.95], [8.539, 2.229, 13.541], [2.467, 2.821, 7.397], [5.47, 8.047, 7.33], [5.261, 2.635, 6.82], [6.843, 1.233, 11.58], [9.355, 0.16, 6.586], [1.267, 4.969, 6.6], [10.402, 2.577, 6.511], [9.43, 6.233, 8.986], [3.481, 10.419, 5.801], [10.253, 1.352, 8.76], [1.743, 10.208, 9.591], [5.448, 6.879, 9.618], [2.72, 5.62, 6.28], [4.674, 2.254, 14.868], [8.493, 3.946, 10.215], [5.716, 4.47, 12.375], [6.854, 8.651, 13.873], [2.968, 2.265, 11.289], [7.583, 8.795, 6.001], [6.082, 9.27, 6.466], [4.159, 4.501, 12.686], [5.702, 0.776, 10.526], [9.072, 7.712, 9.576], [2.229, 6.995, 5.516], [10.443, 0.331, 11.26], [9.071, 9.065, 6.657], [2.196, 9.582, 5.231], [0.186, 1.152, 14.695], [1.453, 8.596, 7.556], [3.56, 4.339, 5.613], [7.677, 7.827, 10.448], [3.37, 10.364, 7.441], [10.19, 8.242, 10.652], [4.518, 7.212, 8.338], [3.714, 2.834, 6.3], [0.043, 3.806, 13.814], [8.536, 5.347, 12.997], [9.763, 2.546, 14.568], [6.906, 10.145, 16.757], [2.429, 1.807, 12.693], [0.736, 0.925, 9.957], [3.387, 3.83, 11.426], [3.457, 1.497, 5.37], [0.308, 9.858, 21.743], [3.813, 2.084, 21.951], [10.448, 6.241, 18.455], [3.746, 3.088, 18.29], [3.964, 3.61, 14.137], [7.311, 0.612, 23.332], [5.616, 3.398, 20.048], [7.307, 9.858, 21.744], [2.291, 5.869, 19.4], [7.524, 0.972, 17.881], [1.97, 0.747, 20.015], [5.559, 7.018, 23.762], [7.157, 4.764, 19.67], [3.811, 0.61, 23.33], [5.645, 2.252, 18.023], [7.327, 10.287, 19.706], [4.256, 5.286, 15.623], [2.06, 8.449, 22.227], [9.06, 3.202, 22.247], [9.058, 4.576, 23.716], [2.061, 1.762, 23.767], [9.079, 7.617, 18.056], [5.56, 8.448, 22.227], [0.253, 10.087, 19.652], [9.126, 2.393, 18.105], [2.024, 2.034, 18.527], [3.94, 9.807, 16.23], [3.939, 4.728, 19.554], [3.71, 9.907, 19.593], [7.309, 5.868, 23.342], [3.809, 5.869, 23.341], [3.207, 0.468, 17.836], [9.059, 7.017, 23.762], [5.558, 9.823, 23.694], [3.735, 8.526, 17.966], [2.058, 4.576, 23.716], [5.561, 3.2, 22.248], [2.589, 6.383, 15.948], [7.283, 3.472, 18.104], [0.28, 8.861, 17.994], [0.309, 5.868, 23.34], [0.492, 3.403, 18.185], [3.808, 4.608, 21.762], [0.31, 0.612, 23.33], [5.114, 3.216, 16.151], [3.502, 1.114, 15.18], [0.244, 0.901, 17.864], [0.309, 4.61, 21.76], [5.559, 4.577, 23.716], [7.31, 4.61, 21.761], [2.093, 3.433, 20.158], [0.31, 2.087, 21.952], [9.062, 9.821, 23.695], [2.058, 7.018, 23.76], [9.091, 3.814, 19.948], [3.81, 7.332, 21.945], [0.309, 7.331, 21.944], [9.06, 8.447, 22.227], [5.549, 8.775, 20.045], [2.02, 8.703, 20.039], [2.062, 3.201, 22.247], [9.061, 1.76, 23.769], [7.309, 7.331, 21.944], [7.312, 2.086, 21.953], [8.082, 10.354, 15.65], [5.501, 5.96, 19.942], [0.528, 4.751, 19.659], [5.563, 1.761, 23.769], [2.061, 9.823, 23.695], [9.084, 0.885, 19.837], [9.067, 8.7, 20.029], [3.805, 9.857, 21.742], [1.919, 7.334, 17.912], [5.564, 6.525, 14.758], [4.569, 5.618, 17.59], [7.493, 9.092, 18.033], [5.681, 7.438, 18.287], [4.096, 8.69, 14.246], [1.936, 0.316, 13.865], [7.48, 3.475, 11.991], [9.262, 9.222, 13.007], [9.284, 2.749, 16.121], [2.147, 7.382, 14.022], [5.797, 8.87, 16.422], [10.289, 10.001, 16.158], [5.477, 0.733, 19.468], [9.287, 7.864, 16.051], [7.605, 6.322, 18.438], [8.645, 7.397, 14.031], [7.459, 0.327, 13.51], [5.822, 1.558, 14.04], [1.87, 9.307, 15.602]]}, "structure_after_r2SCAN": {"cell_angstrom": [10.5, 10.5, 29.0], "elements": "Si O O O O Si O Si O O O O O O O O Si O O O O Si Si O Si Si Si Si O O O O O O O O O Si O O O Si Si O O O Si O Si Si Si Si O O Si O O O O O O O Si Si O O Si Si O Si O O O O O O O Hf O O O O O O Hf Hf Hf Hf Hf Hf Hf O O Hf Hf Hf Hf Hf Hf Hf Hf Hf Hf O O O O O Hf O O O Hf O O Hf O O O O O O O O O O O O O Hf O O Hf O O O O O Hf O O O O O Yb O O O Lu O Lu Lu O O Yb O Yb O O O Yb Lu O O", "tags": "00000110011001011111111110001000100000011011111001110100100101001111111022111212111212111222212111111221221221112122111222122212221122221112211211111111111111111111", "positions_angstrom": [[9.438, 1.567, 7.367], [3.667, 6.087, 7.526], [10.252, 8.343, 5.746], [7.912, 2.169, 7.519], [0.241, 3.894, 8.648], [10.645, 9.338, 11.758], [5.496, 7.598, 11.981], [0.986, 3.529, 7.274], [6.335, 0.138, 7.281], [5.799, 0.762, 16.276], [5.768, 9.614, 10.268], [3.45, 8.221, 9.049], [4.907, 9.695, 5.389], [1.877, 2.182, 10.046], [9.073, 8.654, 8.245], [0.408, 6.559, 13.345], [10.352, 5.136, 12.724], [3.605, 5.873, 13.108], [0.217, 5.03, 11.128], [4.268, 1.222, 11.058], [5.852, 1.705, 9.165], [6.123, 8.021, 10.553], [5.645, 7.942, 13.568], [1.618, 9.108, 12.422], [9.845, 4.761, 9.721], [6.342, 1.71, 7.636], [2.511, 9.424, 8.459], [1.383, 8.343, 5.95], [8.942, 2.194, 13.207], [2.467, 2.821, 7.397], [5.47, 8.047, 7.33], [5.261, 2.635, 6.82], [7.02, 1.174, 11.377], [9.355, 0.16, 6.586], [1.267, 4.969, 6.6], [10.402, 2.577, 6.511], [9.43, 6.233, 8.986], [3.481, 10.419, 5.801], [10.253, 1.352, 8.76], [1.762, 10.206, 9.593], [5.506, 6.867, 9.56], [2.72, 5.62, 6.28], [5.022, 2.352, 14.523], [8.558, 3.946, 10.208], [5.912, 4.631, 12.117], [7.058, 8.74, 13.557], [3.054, 2.358, 11.151], [7.583, 8.795, 6.001], [6.082, 9.27, 6.466], [4.356, 4.596, 12.4], [5.745, 0.762, 10.476], [9.122, 7.718, 9.555], [2.229, 6.995, 5.516], [10.559, 0.402, 11.229], [9.071, 9.065, 6.657], [2.196, 9.582, 5.231], [0.567, 1.203, 14.444], [1.453, 8.596, 7.556], [3.56, 4.339, 5.613], [7.744, 7.852, 10.439], [3.37, 10.364, 7.441], [10.264, 8.268, 10.595], [4.518, 7.212, 8.338], [3.714, 2.834, 6.3], [0.354, 3.888, 13.676], [8.73, 5.309, 12.931], [10.108, 2.551, 14.282], [7.144, 10.24, 16.399], [2.328, 2.094, 12.521], [0.813, 0.985, 9.894], [3.606, 3.884, 11.148], [3.457, 1.497, 5.37], [0.544, 9.97, 21.314], [4.048, 2.196, 21.522], [10.677, 6.35, 18.125], [3.969, 3.16, 17.906], [4.215, 3.657, 13.818], [7.547, 0.723, 22.902], [5.852, 3.487, 19.63], [7.543, 9.969, 21.315], [2.521, 5.934, 18.997], [7.739, 1.071, 17.528], [2.209, 0.839, 19.612], [5.795, 7.13, 23.333], [7.39, 4.855, 19.252], [4.046, 0.722, 22.901], [5.888, 2.359, 17.648], [7.545, 10.389, 19.311], [4.43, 5.344, 15.299], [2.295, 8.561, 21.798], [9.296, 3.314, 21.818], [9.294, 4.688, 23.287], [2.297, 1.873, 23.338], [9.307, 7.714, 17.742], [5.796, 8.56, 21.798], [0.49, 10.198, 19.246], [9.358, 2.465, 17.738], [2.251, 2.122, 18.129], [4.195, 9.884, 15.882], [4.173, 4.822, 19.134], [3.948, 10.013, 19.184], [7.545, 5.98, 22.912], [4.045, 5.98, 22.912], [3.421, 0.559, 17.434], [9.295, 7.129, 23.333], [5.794, 9.934, 23.265], [3.993, 8.616, 17.606], [2.293, 4.688, 23.287], [5.796, 3.312, 21.819], [2.787, 6.447, 15.663], [7.529, 3.561, 17.709], [0.507, 8.948, 17.626], [0.545, 5.979, 22.911], [0.72, 3.482, 17.79], [4.043, 4.72, 21.333], [0.546, 0.723, 22.901], [5.362, 3.316, 15.83], [3.895, 1.143, 14.712], [0.476, 0.976, 17.493], [0.544, 4.721, 21.331], [5.795, 4.688, 23.286], [7.546, 4.722, 21.332], [2.32, 3.517, 19.752], [0.546, 2.198, 21.522], [9.298, 9.933, 23.266], [2.294, 7.129, 23.331], [9.323, 3.899, 19.559], [4.046, 7.444, 21.516], [0.544, 7.443, 21.514], [9.296, 8.559, 21.798], [5.794, 8.862, 19.647], [2.256, 8.797, 19.632], [2.297, 3.312, 21.818], [9.296, 1.872, 23.34], [7.545, 7.443, 21.515], [7.547, 2.198, 21.524], [8.335, 10.445, 15.318], [5.737, 6.035, 19.541], [0.764, 4.827, 19.244], [5.798, 1.873, 23.34], [2.296, 9.935, 23.266], [9.318, 0.965, 19.447], [9.303, 8.798, 19.644], [4.041, 9.968, 21.313], [2.154, 7.445, 17.579], [5.766, 6.612, 14.558], [4.801, 5.694, 17.238], [7.729, 9.19, 17.668], [5.908, 7.508, 17.915], [4.293, 8.777, 14.009], [2.283, 0.39, 13.512], [7.599, 3.467, 11.952], [9.566, 9.277, 12.989], [9.517, 2.752, 15.793], [2.331, 7.46, 13.776], [6.041, 8.96, 16.061], [10.542, 10.04, 15.762], [5.689, 0.81, 19.069], [9.487, 7.935, 15.756], [7.829, 6.428, 18.065], [8.802, 7.401, 13.803], [7.804, 0.363, 13.217], [6.296, 1.84, 13.734], [2.112, 9.373, 15.272]]}, "run_times": ["melt and quench of 2 cells with the learned potential PET-MAD, 64 runs (164 atoms): 2,031 to 5,452 s each on 4 vCPUs (AMD EPYC, Intel Xeon).", "r²SCAN relaxation in VASP, 128 runs (164 atoms): 2,058 to 8,592 s each on 16 vCPUs (AMD EPYC, Intel Xeon).", "HSE06 single point in VASP, 4 runs (164 atoms): 1,301 to 2,022 s each on 16 vCPUs (AMD EPYC, Intel Xeon)."]}